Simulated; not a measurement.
{"step": "Al(Me-amd)(CH3)* → Al(CH3)* + Me-amd*", "abbreviations": {"Me-amd": "N,N'-dimethylacetamidinate, C4H9N2"}, "face": "RhAl(110)", "about": "Part of a network of reactions for the thermal atomic layer deposition of RhAl on itself. The slab was cut from the crystal at rev-vdW-DF2's lattice (a = 2.990 Å), and is 6.4 Å thick, with its lowest 50% of atoms held and Al and Rh outermost. In rev-vdW-DF2 it had the lowest surface energy of 8 endings of 5 low-index faces that aren't polar, each in its smallest cell, at chemical potentials midway between those of the film's equilibria with its two neighbouring solids. In rev-vdW-DF2's tests of this slab with Cl, CO and an adatom, a finer k-mesh than the energies' moved an energy of adsorption by up to 0.04 eV (2.3%), a wider cell (where the site was the same) by 0.009 eV (0.5%), and more held layers by 0.06 eV (3.7%), where the percentages are of those energies' mean size.", "method": "Plane-wave PAW DFT in our DFT code. rev-vdW-DF2 made the structures and vibrations, from starts that learned potentials proposed, and r²SCAN+rVV10, optB88-vdW and RPBE are single points on those structures. optB88-vdW is close kin to rev-vdW-DF2, so their agreement shows little, and RPBE has no dispersion, so it binds large fragments too weakly. A star marks what is adsorbed. Each fragment is alone in its cell on a clean face, where a film that grows is crowded and rough. Energies are electronic, with no zero-point energy unless they say so. The slab is Al32Rh32, with its lowest 32 atoms held, in a cell of 1.01 nm² by 25 Å, with a dipole correction. Its k-mesh is 2×2 shifted for structures and 3×3 for energies, which are extrapolated from a Gaussian smearing of 0.2 eV. Each energy had a search for lower electronic states. rev-vdW-DF2's also tested for a magnet, and the other methods have spin only where it found one. Wavenumbers are with the slab held still, so by the reduced mass the stretch of a bond to one of its atoms is too low, by up to about half where that atom is much the lighter. Reactants and products are each at their lowest found, and apart, from runs that aren't among those timed here. Atoms count as bonded within 1.22 times the sum of their covalent radii plus 0.1 Å, and hollows of different stacking aren't told apart.", "search": "The learned potential PET-MAD began 32 scans, and refined the lowest, which it also tried at 24 other places. Another learned potential climbed from 32 copies of the lowest tops. DFT tried 2 of the lowest paths, and a lower one may exist. Moves between sites and conformers are taken to be faster than the step. One calculator jumped between all these structures, which is the likely cause of any warning on its trajectory's energy.", "known_errors": ["Against 15 barriers of small molecules on Ru, Rh, Ir and NiAl, derived from measurements (three are those of functionals that match molecular beams, one of them RPBE), the mean absolute error was 0.41 eV (46% of the mean size) in rev-vdW-DF2, 0.50 (55%) in r²SCAN+rVV10, 0.35 (39%) in optB88-vdW and 0.16 (18%) in RPBE. On average rev-vdW-DF2 put the 7 from the gas 0.56 eV (77%) too low, the 5 splittings on the surface 0.29 eV (31%) too low and the 3 recombinations 0.28 eV (22%) too high. In rev-vdW-DF2, 29 differences between them of over 0.2 eV (0.87 on average) were 58% off, and 86% had the right sign. So rev-vdW-DF2 missed our pass mark (0.2 eV and 25%, with differences under 50% off and 85% right in sign). RPBE met it. Trends between faces are barely tested. No measured case had a halogen, a precursor or a large ligand, or was on Mo or a silicide.", "In all 26 whole reactions that were checked against tabulated enthalpies (of metal halides, carbonyls and RuO₄), all four methods put the way from the gaseous precursor to the film too far uphill, by a mean 1.6 to 1.9 eV a molecule (47% to 57% of the mean size). Their spread doesn't show this error, and how it's shared among the steps is unknown.", "A random 162 steps were searched again on PET-MAD alone, about three times as hard and from another seed. In rev-vdW-DF2 its top was over 0.1 eV lower (about 14% of a typical barrier) in 24, and that much higher in 11. Only 10 of the lower ones were converged saddles that lead to the products, and those were at most 0.5 eV lower.", "As a test of the program alone, VASP made r²SCAN+rVV10 single points on the same structures for 1099 steps of smaller fragments without spin. Its barriers differed from our DFT code's by a mean 0.004 eV (0.6% of their mean size), and by at most 0.03."], "outcome": "The top is a saddle that was converged on DFT's forces, with a negative curvature along its mode. DFT relaxations from its two sides gave the structures before and after it. Those could stop at 0.05 eV/Å, so either may be a shelf and no true minimum.", "top_above_the_reactants_eV": {"rev-vdW-DF2": 0.34, "r²SCAN+rVV10": 0.29, "optB88-vdW": 0.39, "RPBE": 0.55, "range": "0.26 eV, 66% of their mean size (0.10 eV without RPBE)"}, "reaction_energy_eV": {"rev-vdW-DF2": 0.13, "r²SCAN+rVV10": 0.05, "optB88-vdW": 0.24, "RPBE": 0.17, "range": "0.19 eV, 129% of their mean size (0.19 eV without RPBE)", "signs": "agree"}, "rates": {"about": "By transition-state theory, at kT/h over the highest in free energy of the top and the two sides, with no tunnelling, diffusion or count of equivalent paths. Where two fragments meet, a constant is per site, and is to be multiplied by both coverages. The adsorbate's atoms vibrate harmonically on a rigid slab, with imaginary modes and those under 50 cm⁻¹ raised to that, which understates the entropy of what is loosely bound.", "°C": [200, 300, 400], "forward": {"rev-vdW-DF2_zero_point_change_to_the_top_eV": 0.0, "rev-vdW-DF2_prefactor_over_the_top_at_300_°C_per_s": "3.2e+11", "log10_rate_constant_per_s": {"rev-vdW-DF2": [7.9, 8.6, 9.0], "r²SCAN+rVV10": [8.4, 9.0, 9.3], "optB88-vdW": [7.5, 8.2, 8.6], "RPBE": [5.7, 6.7, 7.4], "range": [2.7, 2.3, 1.9], "range_without_RPBE": [0.9, 0.8, 0.7]}}, "backward": {"rev-vdW-DF2_zero_point_change_to_the_top_eV": 0.0, "rev-vdW-DF2_prefactor_over_the_top_at_300_°C_per_s": "2.5e+11", "log10_rate_constant_per_s": {"rev-vdW-DF2": [9.2, 9.6, 9.8], "r²SCAN+rVV10": [8.8, 9.3, 9.6], "optB88-vdW": [9.8, 10.1, 10.3], "RPBE": [7.3, 8.0, 8.5], "range": [2.5, 2.1, 1.8], "range_without_RPBE": [1.0, 0.8, 0.7]}}}, "in_rev-vdW-DF2": {"apart": {"Al(Me-amd)(CH3)*": "Al to 1 Al and 1 Rh; N to 1 Al", "Al(CH3)*": "Al to 2 Al and 2 Rh", "Me-amd*": "N to 1 Al; N to 1 Rh"}, "along_the_path": {"before": {"eV_against_the_top_on_the_structures_mesh": -0.19, "parting_Al1–N16_Å": 2.09, "bonded": "Al to 2 Al and 2 Rh; N to 1 Al (×2)"}, "top": {"eV_against_the_top_on_the_structures_mesh": 0.0, "parting_Al1–N16_Å": 2.85, "bonded": "Al to 2 Al and 2 Rh; N to 1 Al (×2)"}, "after": {"eV_against_the_top_on_the_structures_mesh": -0.07, "parting_Al1–N16_Å": 3.4, "bonded": "Al to 2 Al and 2 Rh; N to 1 Al; N to 1 Al and 1 Rh"}}, "at_the_top": {"bonds_to_the_slab_Å": {"Al1–Rh(s)": [2.45, 2.45], "Al1–Al(s)": [2.79, 2.89], "N10–Al(s)": [1.97], "N16–Al(s)": [2.06]}, "own_bonds_Å": {"Al1–C2": 1.97, "C6–N10": 1.46, "N10–C11": 1.33, "C11–C12": 1.51, "C11–N16": 1.36, "N16–C17": 1.47}, "bader_charge_e": 0.17, "bader_charges_e": {"Al1": 1.79, "C2": -0.72, "C6": 0.32, "N10": -1.34, "C11": 0.99, "C12": 0.01, "N16": -1.31, "C17": 0.3}, "work_function_eV": {"clean": 5.05, "with_it": 3.72}, "d_band_centre_of_the_bonded_atoms_when_clean_eV": -1.61, "largest_move_of_a_slab_atom_Å": 0.24, "wavenumbers_cm-1": "52i 57 84 88 102 104 132 148 154 164 193 203 214 232 251 265 300 361 424 518 553 607 614 617 636 808 947 1001 1019 1074 1086 1094 1128 1134 1159 1329 1357 1374 1394 1397 1401 1407 1417 1427 1433 1445 1456 1510 2841 2902 2921 2926 2957 2959 2973 2982 2997 3005 3007 3081", "structure_Å": "Al1 0.00 0.00 1.83; C2 -0.15 0.19 3.79; H3 -1.16 0.56 4.03; H4 -0.02 -0.77 4.32; H5 0.58 0.92 4.19; C6 3.70 2.07 3.02; H7 4.76 2.05 3.34; H8 3.55 2.97 2.41; H9 3.05 2.15 3.90; N10 3.36 0.91 2.19; C11 3.10 -0.26 2.76; C12 3.43 -0.50 4.21; H13 3.94 0.35 4.67; H14 4.09 -1.38 4.30; H15 2.52 -0.73 4.80; N16 2.54 -1.27 2.04; C17 2.44 -2.57 2.72; H18 2.00 -3.30 2.02; H19 3.43 -2.96 3.01; H20 1.79 -2.53 3.61; Al(s) -1.81 1.22 -0.06; Al(s) 1.80 -1.25 0.12; Rh(s) 0.79 1.18 -0.17; Rh(s) -0.85 -1.24 -0.11; Al(s) 3.38 1.20 0.24"}}, "run_times": ["a search for a fragment's poses with the learned potential PET-MAD (84 atoms): 620 s on 16 vCPUs (AMD EPYC).", "a search for a step's saddles with the learned potential PET-MAD (84 atoms): 1,526 s on 16 vCPUs (AMD EPYC).", "rev-vdW-DF2 search for a saddle and its ends in our DFT code, with the learned potential PET-MAD choosing the steps (84 atoms): 330 s on 16 vCPUs (AMD EPYC).", "rev-vdW-DF2 relaxation of a slab in our DFT code (64 atoms): 21 s on 16 vCPUs (AMD EPYC).", "rev-vdW-DF2 single point on a slab in our DFT code, with a search for lower electronic states, 3 runs (64 to 84 atoms): 12 to 205 s each on 16 vCPUs (AMD EPYC).", "r²SCAN+rVV10 single point on a slab in our DFT code, with a search for lower electronic states, 2 runs (64 to 84 atoms): 72 to 100 s each on 16 vCPUs (AMD EPYC).", "optB88-vdW single point on a slab in our DFT code, with a search for lower electronic states, 2 runs (64 to 84 atoms): 21 to 57 s each on 16 vCPUs (AMD EPYC).", "RPBE single point on a slab in our DFT code, with a search for lower electronic states, 2 runs (64 to 84 atoms): 18 to 32 s each on 16 vCPUs (AMD EPYC).", "searches for saddles and their ends with a learned potential, and not DFT (84 atoms): 23 s on one shared H100.", "rev-vdW-DF2 force constants of an adsorbate by finite differences in our DFT code, 4 runs (84 atoms): 341 to 909 s each on 16 vCPUs (AMD EPYC, Intel Xeon)."]}